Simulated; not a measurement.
{"formula": "Fe2Co5Ni", "space_group": "I4/mmm", "property": "orbital make-up of the electronic states", "method": {"name": "r²SCAN, with Löwdin's projections of the states", "program": "our DFT code", "known_error": "In our tests on 61 crystals, our DFT code and VASP agreed within 0.05 eV on a centre and 1 point on a share nine times in ten, but another choice of orbitals often changes a share by 10 to 60% of itself, and typically moves a centre by 0.1 eV, or by 0.3 for an early metal's d and 0.7 for a metal's p."}, "notes": ["Our DFT code projects the states on free atoms' orbitals, made orthogonal by Löwdin's method, and our own script averages over energy, so counts and shares are approximate.", "A shell's centre is the mean energy of the middle 80% of its filled states, over all its element's atoms, and its marks are the means around their 10% and 90% points. Its count includes its share of the bonds, so a formally empty shell has one too.", "Energies are from the Fermi level, and states are counted down to −12 eV. A shell may have gaps between its marks, so its centre is a mean and needn't be a level. Weight in a distant band can pull a mark far out, and the centre too.", "Densities of states are of both spins, and are converged to about 5%, except beside narrow peaks and in dips. Those at the Fermi level are averaged over about 0.1 eV, so beside a steep edge they take in its tail.", "The rest of the states lies in shells that aren't named, such as most elements' outer s, or in no orbital, as between the atoms. Most metals' empty p shells aren't projected on, so their neighbours' counts and shares take in part of that weight.", "The remaining notes are on the crystal's structure and ground state.", "r²SCAN puts the magnetic metals Cr, Fe and Co too low in energy beside many of their compounds, so one that has been made can seem unstable, most of all where that element is among its competing phases.", "r²SCAN can give a metal moments that are too large, or that the real one lacks, and can choose the wrong order."], "structure": {"cell": {"a": 4.98, "c": 7.103}, "sites": [["Fe", "4c", 0, 0.5, 0], ["Co", "2a", 0, 0, 0], ["Co", "8f", 0.25, 0.25, 0.25], ["Ni", "2b", 0, 0, 0.5]], "relaxed_in": "r²SCAN", "starting_structure": "a calculated one from the Alexandria database"}, "values": {"filled_shells": {"Fe 3d": {"electrons_per_atom": 6.7, "centre_eV": -3.08, "lower_mark_eV": -5.2, "upper_mark_eV": -1.0}, "Co 3d": {"electrons_per_atom": 7.8, "centre_eV": -2.73, "lower_mark_eV": -4.8, "upper_mark_eV": -0.9}, "Ni 3d": {"electrons_per_atom": 8.8, "centre_eV": -2.3, "lower_mark_eV": -4.3, "upper_mark_eV": -0.9}}, "states_at_the_fermi_level_per_eV_per_atom": 0.53, "mean_states_per_eV_per_atom_in_ranges_from_the_fermi_level": {"−1.5 to 0 eV": 1.21, "−0.3 to 0 eV": 0.66, "0 to 0.3 eV": 0.63, "0 to 1.5 eV": 0.89}, "shares_at_the_fermi_level_percent": {"Co 3d": 58, "Fe 3d": 14, "Ni 3d": 10, "the rest": 18}, "states_at_the_fermi_level_per_eV_per_atom_of_its_element": {"Fe 3d": 0.28, "Co 3d": 0.49, "Ni 3d": 0.41}}, "ground_state": {"method": "r²SCAN", "program": "our DFT code", "energy_above_hull_meV_per_atom": 87, "magnetic_order": "ferromagnetic"}, "notes_on_the_results": {"notes": ["Within 1.5 eV of the Fermi level the density of states, per eV and atom and averaged over about 0.1 eV, is highest (2.32) at the lower end of that range. Within 1.5 eV of the Fermi level it is lowest (0.53) at the Fermi level."]}, "run_times": {"this_property": ["Our DFT code, r²SCAN single point with density of states (8 atoms, 10×10×10 k-mesh, 19×19×19 k-mesh for the density of states, spin-polarised): 52 s on 16 vCPUs (AMD EPYC)."]}}